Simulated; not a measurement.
{"step": "Si(CH3)(CHCH2)* → SiCH3* + CH2CH*", "face": "θ-CuAl₂(001)", "about": "Part of a network of reactions for the thermal atomic layer deposition of CuAl2 on itself. The slab was cut from the crystal at rev-vdW-DF2's lattice (a = 6.044, c = 4.870 Å), and is 7.1 Å thick, with its lowest 55% of atoms held and Al outermost. In rev-vdW-DF2 it had the lowest surface energy of 29 endings of 9 low-index faces that aren't polar, each in its smallest cell, at chemical potentials midway between those of the film's equilibria with its two neighbouring solids. In rev-vdW-DF2's tests of this slab with Cl, CO and an adatom, a finer k-mesh than the energies' moved an energy of adsorption by up to 0.07 eV (5.8%), a wider cell (where the site was the same) by 0.02 eV (1.8%), and more held layers by 0.10 eV (8.0%), where the percentages are of those energies' mean size. The film is taken to be this form of the crystal, though it may grow in another, or be amorphous.", "method": "Plane-wave PAW DFT in our DFT code. rev-vdW-DF2 made the structures and vibrations, from starts that learned potentials proposed, and r²SCAN+rVV10, optB88-vdW and RPBE are single points on those structures. optB88-vdW is close kin to rev-vdW-DF2, so their agreement shows little, and RPBE has no dispersion, so it binds large fragments too weakly. A star marks what is adsorbed. Each fragment is alone in its cell on a clean face, where a film that grows is crowded and rough. Energies are electronic, with no zero-point energy unless they say so. The slab is Al64Cu24, with its lowest 48 atoms held, in a cell of 1.46 nm² by 25 Å, with a dipole correction. Its k-mesh is 3×3 for structures and 3×3 for energies, which are extrapolated from a Gaussian smearing of 0.2 eV. Each energy had a search for lower electronic states. rev-vdW-DF2's also tested for a magnet, and the other methods have spin only where it found one. Wavenumbers are with the slab held still, so by the reduced mass the stretch of a bond to one of its atoms is too low, by up to about half where that atom is much the lighter. Reactants and products are each at their lowest found, and apart, from runs that aren't among those timed here. Atoms count as bonded within 1.22 times the sum of their covalent radii plus 0.1 Å, and hollows of different stacking aren't told apart.", "search": "The learned potential PET-MAD began 18 scans and 40 guesses with the bonds half made, and refined the lowest, which it also tried at 24 other places. Another learned potential climbed from 32 copies of the lowest tops. DFT tried 1 of the lowest paths, and a lower one may exist. Moves between sites and conformers are taken to be faster than the step. One calculator jumped between all these structures, which is the likely cause of any warning on its trajectory's energy.", "known_errors": ["Against 15 barriers of small molecules on Ru, Rh, Ir and NiAl, derived from measurements (three are those of functionals that match molecular beams, one of them RPBE), the mean absolute error was 0.41 eV (46% of the mean size) in rev-vdW-DF2, 0.50 (55%) in r²SCAN+rVV10, 0.35 (39%) in optB88-vdW and 0.16 (18%) in RPBE. On average rev-vdW-DF2 put the 7 from the gas 0.56 eV (77%) too low, the 5 splittings on the surface 0.29 eV (31%) too low and the 3 recombinations 0.28 eV (22%) too high. In rev-vdW-DF2, 29 differences between them of over 0.2 eV (0.87 on average) were 58% off, and 86% had the right sign. So rev-vdW-DF2 missed our pass mark (0.2 eV and 25%, with differences under 50% off and 85% right in sign). RPBE met it. Trends between faces are barely tested. No measured case had a halogen, a precursor or a large ligand, or was on Mo or a silicide.", "A random 162 steps were searched again on PET-MAD alone, about three times as hard and from another seed. In rev-vdW-DF2 its top was over 0.1 eV lower (about 14% of a typical barrier) in 24, and that much higher in 11. Only 10 of the lower ones were converged saddles that lead to the products, and those were at most 0.5 eV lower.", "As a test of the program alone, VASP made r²SCAN+rVV10 single points on the same structures for 1099 steps of smaller fragments without spin. Its barriers differed from our DFT code's by a mean 0.004 eV (0.6% of their mean size), and by at most 0.03."], "outcome": "The top is a saddle that was converged on DFT's forces, with a negative curvature along its mode. DFT relaxations from its two sides gave the structures before and after it. Those could stop at 0.05 eV/Å, so either may be a shelf and no true minimum.", "top_above_the_reactants_eV": {"rev-vdW-DF2": 0.87, "r²SCAN+rVV10": 0.72, "optB88-vdW": 1.01, "RPBE": 1.05, "range": "0.33 eV, 36% of their mean size (0.29 eV without RPBE)"}, "reaction_energy_eV": {"rev-vdW-DF2": -0.21, "r²SCAN+rVV10": -0.31, "optB88-vdW": -0.2, "RPBE": -0.29, "range": "0.11 eV, 44% of their mean size (0.11 eV without RPBE)", "signs": "agree"}, "rates": {"about": "By transition-state theory, at kT/h over the highest in free energy of the top and the two sides, with no tunnelling, diffusion or count of equivalent paths. Where two fragments meet, a constant is per site, and is to be multiplied by both coverages. The adsorbate's atoms vibrate harmonically on a rigid slab, with imaginary modes and those under 50 cm⁻¹ raised to that, which understates the entropy of what is loosely bound.", "°C": [200, 300, 400], "forward": {"rev-vdW-DF2_zero_point_change_to_the_top_eV": -0.05, "rev-vdW-DF2_prefactor_over_the_top_at_300_°C_per_s": "1.3e+13", "log10_rate_constant_per_s": {"rev-vdW-DF2": [4.3, 5.9, 7.0], "r²SCAN+rVV10": [5.9, 7.2, 8.2], "optB88-vdW": [2.9, 4.7, 6.0], "RPBE": [2.4, 4.3, 5.6], "range": [3.5, 2.9, 2.6], "range_without_RPBE": [3.0, 2.5, 2.2]}}, "backward": {"rev-vdW-DF2_zero_point_change_to_the_top_eV": -0.03, "rev-vdW-DF2_prefactor_over_the_top_at_300_°C_per_s": "9.4e+12", "log10_rate_constant_per_s": {"rev-vdW-DF2": [1.8, 3.8, 5.2], "r²SCAN+rVV10": [2.4, 4.2, 5.6], "optB88-vdW": [0.5, 2.7, 4.2], "RPBE": [-1.0, 1.5, 3.2], "range": [3.4, 2.7, 2.4], "range_without_RPBE": [1.9, 1.5, 1.4]}}}, "in_rev-vdW-DF2": {"apart": {"Si(CH3)(CHCH2)*": "C to 1 Al (×2); Si to 3 Al", "SiCH3*": "Si to 3 Al", "CH2CH*": "C to 2 Al; C to 1 Al"}, "along_the_path": {"before": {"eV_against_the_top_on_the_structures_mesh": -0.11, "parting_C4–Si6_Å": 2.01, "bonded": "C to 1 Al; C to 2 Al; Si to 2 Al and 1 Cu"}, "top": {"eV_against_the_top_on_the_structures_mesh": 0.0, "parting_C4–Si6_Å": 2.45, "bonded": "C to 1 Al; C to 2 Al; Si to 2 Al and 1 Cu"}, "after": {"eV_against_the_top_on_the_structures_mesh": -0.64, "parting_C4–Si6_Å": 3.6, "bonded": "C to 1 Al; C to 2 Al; Si to 4 Al and 1 Cu"}}, "at_the_top": {"bonds_to_the_slab_Å": {"C1–Al(s)": [2.04], "C4–Al(s)": [2.03, 2.07], "Si6–Cu(s)": [2.38], "Si6–Al(s)": [2.42, 2.48]}, "own_bonds_Å": {"C1–C4": 1.54, "Si6–C7": 1.9}, "bader_charge_e": -2.4, "bader_charges_e": {"C1": -0.62, "C4": -1.3, "Si6": 0.16, "C7": -0.7}, "work_function_eV": {"clean": 4.06, "with_it": 3.87}, "d_band_centre_of_the_bonded_atoms_when_clean_eV": -3.8, "largest_move_of_a_slab_atom_Å": 0.46, "wavenumbers_cm-1": "96i 65i 97 124 180 223 234 265 382 425 477 597 666 695 745 748 897 952 1048 1110 1216 1378 1391 1393 2868 2886 2928 2933 3011 3020", "structure_Å": "C1 0.00 0.00 1.98; H2 -0.38 -0.70 2.75; H3 0.80 0.61 2.46; C4 -1.16 0.85 1.42; H5 -1.92 1.11 2.19; Si6 -1.54 3.26 1.30; C7 -0.85 3.87 2.97; H8 0.02 4.53 2.84; H9 -0.54 3.00 3.57; H10 -1.63 4.42 3.51; Al(s) 0.78 -1.01 0.40; Al(s) -2.29 -0.10 0.03; Al(s) -0.21 1.78 -0.17; Cu(s) -1.12 3.99 -0.93; Al(s) -3.69 3.02 0.21"}}, "run_times": ["a search for a fragment's poses with the learned potential PET-MAD (98 atoms): 741 s on 16 vCPUs (AMD EPYC).", "a search for a step's saddles with the learned potential PET-MAD (98 atoms): 648 s on 16 vCPUs (AMD EPYC).", "rev-vdW-DF2 search for a saddle and its ends in our DFT code, with the learned potential PET-MAD choosing the steps (98 atoms): 804 s on 16 vCPUs (AMD EPYC).", "rev-vdW-DF2 relaxation of a slab in our DFT code (88 atoms): 45 s on 16 vCPUs (AMD EPYC).", "rev-vdW-DF2 single point on a slab in our DFT code, with a search for lower electronic states, 3 runs (88 to 98 atoms): 29 to 321 s each on 16 vCPUs (AMD EPYC).", "r²SCAN+rVV10 single point on a slab in our DFT code, with a search for lower electronic states, 2 runs (88 to 98 atoms): 112 to 214 s each on 16 vCPUs (AMD EPYC).", "optB88-vdW single point on a slab in our DFT code, with a search for lower electronic states, 2 runs (88 to 98 atoms): 32 to 80 s each on 16 vCPUs (AMD EPYC).", "RPBE single point on a slab in our DFT code, with a search for lower electronic states, 2 runs (88 to 98 atoms): 34 to 50 s each on 16 vCPUs (AMD EPYC).", "searches for saddles and their ends with a learned potential, and not DFT (98 atoms): 22 s on one shared H100.", "rev-vdW-DF2 force constants of an adsorbate by finite differences in our DFT code, 2 runs (98 atoms): 974 to 1,254 s each on 16 vCPUs (AMD EPYC)."]}